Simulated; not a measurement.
{"series": "Responses to fields and strains: ZrO2 with 1 X on cation sites and 1 uncompensated anion vacancy, in a cell of 32 formula units, stress-free", "what_changes": "the element X", "about": "These values are gathered from the members' own records, and the series may have further members that aren't given here. A pair of members is compared in the methods that have both. The methods disagree on it if two put it in opposite orders, each by more than any stated margin, and it's otherwise too close to tell if one is within that margin. Signs are counted likewise. A percentage is null where the mean size is within the margin. Agreement between methods doesn't show that they're right.", "quantities": [{"quantity": "the polar phase's mean static permittivity", "methods_and_checks": ["DFT, for one domain at 0 K, from structures that the learned potential PET-MAD proposed. Each functional has its own relaxations. Against measurements, the static permittivity of stress-free cells in r²SCAN+rVV10 had errors of −31 to +145% (8 values) in HfO2 and its alloys and −11 to +27% (6 values) in ZrO2 and its alloys."], "members": [{"member": "Si", "r²SCAN+rVV10": 25.8, "r²SCAN": 26.2, "PBEsol": 26.7, "LDA": 25.0, "HSE06": 25.0}, {"member": "Ge", "r²SCAN+rVV10": 25.6, "r²SCAN": 26.1, "PBEsol": 27.9, "LDA": 26.3, "HSE06": 25.0}, {"member": "Sn", "r²SCAN+rVV10": 25.6, "r²SCAN": 26.4, "PBEsol": 26.9, "LDA": 25.2, "HSE06": 25.4}], "agreement": {"margin": 0.3, "all methods": {"on_each_member's_sign": {"agree": 3, "disagree": 0}, "on_each_pair's_order": {"agree": 0, "disagree": 1, "too_close_to_tell": 2}}, "r²SCAN against r²SCAN+rVV10": {"on_each_member's_sign": {"agree": 3, "disagree": 0}, "on_each_pair's_order": {"agree": 0, "disagree": 0, "too_close_to_tell": 3}, "mean_difference": 0.567, "mean_absolute_difference_as_percent_of_the_mean_size": 2.2, "mean_absolute_difference_in_changes_between_members_as_percent_of_their_mean_size": null}, "PBEsol against r²SCAN+rVV10": {"on_each_member's_sign": {"agree": 3, "disagree": 0}, "on_each_pair's_order": {"agree": 0, "disagree": 0, "too_close_to_tell": 3}, "mean_difference": 1.5, "mean_absolute_difference_as_percent_of_the_mean_size": 5.8, "mean_absolute_difference_in_changes_between_members_as_percent_of_their_mean_size": null}, "LDA against r²SCAN+rVV10": {"on_each_member's_sign": {"agree": 3, "disagree": 0}, "on_each_pair's_order": {"agree": 0, "disagree": 0, "too_close_to_tell": 3}, "mean_difference": -0.167, "mean_absolute_difference_as_percent_of_the_mean_size": 2.5, "mean_absolute_difference_in_changes_between_members_as_percent_of_their_mean_size": null}, "HSE06 against r²SCAN+rVV10": {"on_each_member's_sign": {"agree": 3, "disagree": 0}, "on_each_pair's_order": {"agree": 0, "disagree": 0, "too_close_to_tell": 3}, "mean_difference": -0.533, "mean_absolute_difference_as_percent_of_the_mean_size": 2.1, "mean_absolute_difference_in_changes_between_members_as_percent_of_their_mean_size": null}}}, {"quantity": "the polar phase's e33, in C/m²", "methods_and_checks": ["DFT, for one domain at 0 K, from structures that the learned potential PET-MAD proposed. Each functional has its own relaxations. Signs are for an axis along the polarisation, as counted from the fluorite structure. This quantity wasn't checked against measurements in HfO2 or ZrO2."], "members": [{"member": "Si", "r²SCAN+rVV10": -1.77, "r²SCAN": -1.63, "PBEsol": -1.7, "LDA": -1.96, "HSE06": -1.53}, {"member": "Ge", "r²SCAN+rVV10": -1.7, "r²SCAN": -1.49, "PBEsol": -1.65, "LDA": -1.8, "HSE06": -1.39}, {"member": "Sn", "r²SCAN+rVV10": -1.5, "r²SCAN": -1.29, "PBEsol": -1.41, "LDA": -1.67, "HSE06": -1.19}], "agreement": {"margin": 0.015, "all methods": {"on_each_member's_sign": {"agree": 3, "disagree": 0}, "on_each_pair's_order": {"agree": 3, "disagree": 0}}, "r²SCAN against r²SCAN+rVV10": {"on_each_member's_sign": {"agree": 3, "disagree": 0}, "on_each_pair's_order": {"agree": 3, "disagree": 0}, "mean_difference": 0.187, "mean_absolute_difference_as_percent_of_the_mean_size": 11.3, "mean_absolute_difference_in_changes_between_members_as_percent_of_their_mean_size": 25.9}, "PBEsol against r²SCAN+rVV10": {"on_each_member's_sign": {"agree": 3, "disagree": 0}, "on_each_pair's_order": {"agree": 3, "disagree": 0}, "mean_difference": 0.07, "mean_absolute_difference_as_percent_of_the_mean_size": 4.2, "mean_absolute_difference_in_changes_between_members_as_percent_of_their_mean_size": 14.8}, "LDA against r²SCAN+rVV10": {"on_each_member's_sign": {"agree": 3, "disagree": 0}, "on_each_pair's_order": {"agree": 3, "disagree": 0}, "mean_difference": -0.153, "mean_absolute_difference_as_percent_of_the_mean_size": 9.3, "mean_absolute_difference_in_changes_between_members_as_percent_of_their_mean_size": 33.3}, "HSE06 against r²SCAN+rVV10": {"on_each_member's_sign": {"agree": 3, "disagree": 0}, "on_each_pair's_order": {"agree": 3, "disagree": 0}, "mean_difference": 0.287, "mean_absolute_difference_as_percent_of_the_mean_size": 17.3, "mean_absolute_difference_in_changes_between_members_as_percent_of_their_mean_size": 25.9}}}, {"quantity": "the polar phase's d33 with its plane clamped, in pm/V", "methods_and_checks": ["DFT, for one domain at 0 K, from structures that the learned potential PET-MAD proposed. Each functional has its own relaxations. Signs are for an axis along the polarisation, as counted from the fluorite structure. This quantity wasn't checked against measurements in HfO2 or ZrO2."], "members": [{"member": "Si", "r²SCAN+rVV10": -4.93, "r²SCAN": -4.51, "PBEsol": -4.89, "LDA": -5.48, "HSE06": -4.08}, {"member": "Ge", "r²SCAN+rVV10": -4.88, "r²SCAN": -4.22, "PBEsol": -4.82, "LDA": -5.08, "HSE06": -3.77}, {"member": "Sn", "r²SCAN+rVV10": -4.16, "r²SCAN": -3.53, "PBEsol": -4.04, "LDA": -4.65, "HSE06": -3.14}], "agreement": {"margin": 0.05, "all methods": {"on_each_member's_sign": {"agree": 3, "disagree": 0}, "on_each_pair's_order": {"agree": 2, "disagree": 0, "too_close_to_tell": 1}}, "r²SCAN against r²SCAN+rVV10": {"on_each_member's_sign": {"agree": 3, "disagree": 0}, "on_each_pair's_order": {"agree": 2, "disagree": 0, "too_close_to_tell": 1}, "mean_difference": 0.57, "mean_absolute_difference_as_percent_of_the_mean_size": 12.2, "mean_absolute_difference_in_changes_between_members_as_percent_of_their_mean_size": 31.2}, "PBEsol against r²SCAN+rVV10": {"on_each_member's_sign": {"agree": 3, "disagree": 0}, "on_each_pair's_order": {"agree": 2, "disagree": 0, "too_close_to_tell": 1}, "mean_difference": 0.0733, "mean_absolute_difference_as_percent_of_the_mean_size": 1.6, "mean_absolute_difference_in_changes_between_members_as_percent_of_their_mean_size": 10.4}, "LDA against r²SCAN+rVV10": {"on_each_member's_sign": {"agree": 3, "disagree": 0}, "on_each_pair's_order": {"agree": 2, "disagree": 0, "too_close_to_tell": 1}, "mean_difference": -0.413, "mean_absolute_difference_as_percent_of_the_mean_size": 8.9, "mean_absolute_difference_in_changes_between_members_as_percent_of_their_mean_size": 45.5}, "HSE06 against r²SCAN+rVV10": {"on_each_member's_sign": {"agree": 3, "disagree": 0}, "on_each_pair's_order": {"agree": 2, "disagree": 0, "too_close_to_tell": 1}, "mean_difference": 0.993, "mean_absolute_difference_as_percent_of_the_mean_size": 21.3, "mean_absolute_difference_in_changes_between_members_as_percent_of_their_mean_size": 33.8}}}, {"quantity": "the tetragonal phase's mean static permittivity", "methods_and_checks": ["DFT, for one domain at 0 K, from structures that the learned potential PET-MAD proposed. Each functional has its own relaxations. Against measurements, the static permittivity of stress-free cells in r²SCAN+rVV10 had errors of −31 to +145% (8 values) in HfO2 and its alloys and −11 to +27% (6 values) in ZrO2 and its alloys."], "members": [{"member": "Si", "r²SCAN+rVV10": 40.6, "r²SCAN": 46.6, "PBEsol": 42.5, "LDA": 33.2, "HSE06": 43.9}, {"member": "Ge", "r²SCAN+rVV10": 44.6, "r²SCAN": 50.6, "PBEsol": 47.4, "LDA": 37.6, "HSE06": 48.1}, {"member": "Sn", "r²SCAN+rVV10": 47.3, "r²SCAN": 54.3, "PBEsol": 50.4, "LDA": 39.6, "HSE06": 51.8}], "agreement": {"margin": 0.4, "all methods": {"on_each_member's_sign": {"agree": 3, "disagree": 0}, "on_each_pair's_order": {"agree": 3, "disagree": 0}}, "r²SCAN against r²SCAN+rVV10": {"on_each_member's_sign": {"agree": 3, "disagree": 0}, "on_each_pair's_order": {"agree": 3, "disagree": 0}, "mean_difference": 6.33, "mean_absolute_difference_as_percent_of_the_mean_size": 14.3, "mean_absolute_difference_in_changes_between_members_as_percent_of_their_mean_size": 14.9}, "PBEsol against r²SCAN+rVV10": {"on_each_member's_sign": {"agree": 3, "disagree": 0}, "on_each_pair's_order": {"agree": 3, "disagree": 0}, "mean_difference": 2.6, "mean_absolute_difference_as_percent_of_the_mean_size": 5.9, "mean_absolute_difference_in_changes_between_members_as_percent_of_their_mean_size": 17.9}, "LDA against r²SCAN+rVV10": {"on_each_member's_sign": {"agree": 3, "disagree": 0}, "on_each_pair's_order": {"agree": 3, "disagree": 0}, "mean_difference": -7.37, "mean_absolute_difference_as_percent_of_the_mean_size": 16.7, "mean_absolute_difference_in_changes_between_members_as_percent_of_their_mean_size": 10.4}, "HSE06 against r²SCAN+rVV10": {"on_each_member's_sign": {"agree": 3, "disagree": 0}, "on_each_pair's_order": {"agree": 3, "disagree": 0}, "mean_difference": 3.77, "mean_absolute_difference_as_percent_of_the_mean_size": 8.5, "mean_absolute_difference_in_changes_between_members_as_percent_of_their_mean_size": 17.9}}}, {"quantity": "the monoclinic phase's mean static permittivity", "methods_and_checks": ["DFT, for one domain at 0 K, from structures that the learned potential PET-MAD proposed. Each functional has its own relaxations. Against measurements, the static permittivity of stress-free cells in r²SCAN+rVV10 had errors of −31 to +145% (8 values) in HfO2 and its alloys and −11 to +27% (6 values) in ZrO2 and its alloys."], "members": [{"member": "Si", "r²SCAN+rVV10": 19.2, "r²SCAN": 19.5, "PBEsol": 20.1, "LDA": 19.2, "HSE06": 18.7}, {"member": "Ge", "r²SCAN+rVV10": 19.7, "r²SCAN": 20.0, "PBEsol": 20.7, "LDA": 19.7, "HSE06": 19.2}, {"member": "Sn", "r²SCAN+rVV10": 20.6, "r²SCAN": 20.9, "PBEsol": 21.5, "LDA": 20.3, "HSE06": 20.0}], "agreement": {"margin": 0.2, "all methods": {"on_each_member's_sign": {"agree": 3, "disagree": 0}, "on_each_pair's_order": {"agree": 3, "disagree": 0}}, "r²SCAN against r²SCAN+rVV10": {"on_each_member's_sign": {"agree": 3, "disagree": 0}, "on_each_pair's_order": {"agree": 3, "disagree": 0}, "mean_difference": 0.3, "mean_absolute_difference_as_percent_of_the_mean_size": 1.5, "mean_absolute_difference_in_changes_between_members_as_percent_of_their_mean_size": 0.0}, "PBEsol against r²SCAN+rVV10": {"on_each_member's_sign": {"agree": 3, "disagree": 0}, "on_each_pair's_order": {"agree": 3, "disagree": 0}, "mean_difference": 0.933, "mean_absolute_difference_as_percent_of_the_mean_size": 4.7, "mean_absolute_difference_in_changes_between_members_as_percent_of_their_mean_size": 7.1}, "LDA against r²SCAN+rVV10": {"on_each_member's_sign": {"agree": 3, "disagree": 0}, "on_each_pair's_order": {"agree": 3, "disagree": 0}, "mean_difference": -0.1, "mean_absolute_difference_as_percent_of_the_mean_size": 0.5, "mean_absolute_difference_in_changes_between_members_as_percent_of_their_mean_size": 21.4}, "HSE06 against r²SCAN+rVV10": {"on_each_member's_sign": {"agree": 3, "disagree": 0}, "on_each_pair's_order": {"agree": 3, "disagree": 0}, "mean_difference": -0.533, "mean_absolute_difference_as_percent_of_the_mean_size": 2.7, "mean_absolute_difference_in_changes_between_members_as_percent_of_their_mean_size": 7.1}}}]}